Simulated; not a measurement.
{"formula": "Cu5O2(PO4)2", "space_group": "P-1", "property": "phonon spectrum", "method": {"name": "harmonic phonons by finite displacements in r²SCAN", "program": "The DFT code for the forces and phonopy 4.13 for the interpolation, with our own scripts for the force constants and sums", "known_error": "In our tests of r²SCAN on magnetic insulators, mostly with a U, the highest optical frequency at Γ, without any longitudinal shift, was typically 1% from the measured one and at worst 35% (17 crystals), and the entropy, which lacks the spins' part, up to 22% too low (4)."}, "notes": ["The force constants are from frozen waves at 8 distinct wavevectors, on a superlattice that is at least 10 Å across.", "The LO–TO splitting is from Born charges and ε∞ found by perturbation theory with PBEsol+U, on the crystal as relaxed in PBEsol+U, with a U of 7 eV on Cu, so the longitudinal modes and the highest frequency are less sure than the rest.", "The optical frequencies at Γ are without the shift of the longitudinal modes.", "The sums over the modes are given whether or not the crystal survives to each temperature, and leave out anharmonicity, thermal expansion and the spins' part.", "An instability between the calculated wavevectors could be missed, as could a weak one to a uniform strain.", "The Debye temperature is that of a Debye spectrum with the same mean frequency, and can lie far from the usual one, which rests on the sound waves.", "The dispersion's lines are in the reciprocal axes of the conventional cell, and run from Γ up to the wave that doubles the primitive cell. A point with * is interpolated, which is least sure for the lowest branches, and can make a real mode imaginary. At ζ = 0 the longitudinal modes have their shift for that direction.", "Wavevectors q are in the reciprocal axes of the conventional cell.", "The remaining notes are on the crystal's structure and ground state.", "r²SCAN can choose the wrong magnetic order, or give one to a crystal that really has none."], "caution": "Some of these results are doubtful; see the notes after them.", "values": {"has_imaginary_modes": null, "highest_frequency_cm-1": 1171, "optical_frequencies_at_gamma_cm-1": [68, 84, 95, 115, 117, 134, 143, 159, 163, 183, 194, 195, 208, 216, 229, 246, 254, 261, 269, 285, 290, 291, 414, 424, 428, 444, 448, 468, 472, 487, 492, 500, 548, 558, 558, 572, 587, 593, 626, 635, 879, 910, 940, 975, 1008, 1013, 1124, 1131], "highest_longitudinal_frequency_at_gamma_cm-1": 1171, "frequencies_at_zone_boundary_cm-1": {"q = (0, 1/2, 0)": [8, 72, 79, 79, 106, 109, 118, 131, 141, 152, 153, 168, 170, 193, 194, 212, 226, 232, 242, 261, 274, 280, 283, 286, 323, 387, 404, 421, 428, 466, 471, 477, 488, 496, 514, 517, 564, 564, 583, 588, 589, 637, 639, 890, 898, 943, 977, 1018, 1026, 1145, 1145], "q = (0, 1/2, 1/2)": [20, 62, 88, 88, 97, 124, 124, 125, 142, 150, 153, 172, 184, 190, 191, 200, 214, 220, 246, 251, 260, 288, 294, 305, 322, 380, 405, 423, 425, 465, 473, 481, 488, 498, 511, 520, 554, 569, 572, 587, 599, 638, 641, 881, 910, 946, 987, 1009, 1025, 1144, 1146], "q = (0, 0, 1/2)": [40, 65, 68, 73, 89, 92, 110, 119, 130, 150, 163, 165, 174, 190, 197, 205, 213, 218, 225, 246, 263, 283, 292, 303, 304, 416, 423, 433, 443, 448, 453, 467, 491, 500, 502, 554, 555, 572, 574, 586, 596, 630, 638, 903, 906, 959, 977, 1016, 1018, 1130, 1130], "q = (1/2, 1/2, 0)": [42, 59, 67, 87, 93, 121, 130, 136, 146, 149, 159, 172, 173, 185, 187, 193, 204, 220, 234, 244, 266, 274, 289, 292, 299, 402, 430, 439, 442, 456, 462, 465, 493, 499, 517, 518, 558, 560, 586, 590, 594, 629, 640, 883, 900, 944, 982, 1009, 1044, 1132, 1134], "q = (1/2, 1/2, 1/2)": [47, 63, 73, 77, 87, 103, 114, 120, 137, 147, 163, 170, 180, 187, 202, 202, 214, 235, 245, 246, 253, 275, 276, 279, 314, 402, 429, 432, 439, 459, 462, 467, 493, 495, 516, 518, 555, 563, 583, 592, 592, 635, 638, 880, 904, 943, 977, 1023, 1030, 1132, 1134], "q = (1/2, 0, 0)": [53, 62, 66, 102, 106, 115, 120, 122, 147, 152, 160, 172, 175, 188, 189, 210, 216, 229, 248, 253, 254, 273, 292, 307, 319, 385, 407, 417, 439, 451, 473, 481, 485, 488, 520, 534, 556, 568, 573, 582, 589, 642, 644, 883, 898, 947, 978, 1005, 1029, 1127, 1167], "q = (1/2, 0, 1/2)": [57, 58, 86, 91, 105, 115, 119, 128, 131, 153, 162, 171, 173, 183, 188, 198, 226, 239, 246, 255, 267, 280, 294, 299, 307, 390, 407, 418, 432, 453, 463, 483, 483, 491, 509, 530, 563, 576, 578, 584, 585, 633, 650, 891, 893, 945, 974, 1009, 1035, 1130, 1154]}, "dispersion_cm-1": {"(ζ, 0, 0)": {"ζ = 0": [0, 0, 0, 68, 87, 95, 115, 117, 134, 153, 160, 163, 184, 194, 195, 208, 220, 229, 245, 254, 264, 272, 285, 290, 300, 414, 424, 428, 448, 456, 472, 473, 487, 492, 520, 548, 558, 559, 572, 587, 593, 635, 637, 879, 910, 952, 975, 1013, 1017, 1131, 1157], "ζ = 1/4*": [38, 61, 62, 79, 95, 99, 120, 124, 141, 146, 155, 169, 180, 189, 195, 210, 215, 227, 239, 259, 264, 272, 283, 295, 310, 405, 418, 431, 439, 446, 471, 476, 488, 492, 522, 539, 556, 561, 577, 584, 591, 639, 641, 881, 904, 949, 977, 1006, 1026, 1129, 1162], "ζ = 1/2": [53, 62, 66, 102, 106, 115, 120, 122, 147, 152, 160, 172, 175, 188, 189, 210, 216, 229, 248, 253, 254, 273, 292, 307, 319, 385, 407, 417, 439, 451, 473, 481, 485, 488, 520, 534, 556, 568, 573, 582, 589, 642, 644, 883, 898, 947, 978, 1005, 1029, 1127, 1167]}, "(0, ζ, 0)": {"ζ = 0": [0, 0, 0, 68, 86, 95, 117, 122, 134, 144, 162, 163, 185, 194, 196, 208, 220, 229, 245, 254, 262, 271, 285, 290, 291, 414, 424, 428, 448, 451, 468, 472, 487, 500, 527, 553, 558, 559, 572, 587, 600, 629, 635, 883, 910, 942, 975, 1013, 1021, 1131, 1167], "ζ = 1/4*": [39, 49, 59, 86, 95, 97, 115, 123, 139, 150, 164, 171, 177, 185, 194, 210, 223, 228, 237, 251, 266, 277, 280, 296, 309, 411, 417, 419, 434, 457, 465, 475, 492, 499, 521, 532, 558, 566, 577, 586, 594, 635, 639, 884, 906, 943, 976, 1014, 1025, 1133, 1160], "ζ = 1/2": [8, 72, 79, 79, 106, 109, 118, 131, 141, 152, 153, 168, 170, 193, 194, 212, 226, 232, 242, 261, 274, 280, 283, 286, 323, 387, 404, 421, 428, 466, 471, 477, 488, 496, 514, 517, 564, 564, 583, 588, 589, 637, 639, 890, 898, 943, 977, 1018, 1026, 1145, 1145]}, "(0, 0, ζ)": {"ζ = 0": [0, 0, 0, 68, 84, 95, 117, 119, 134, 143, 159, 163, 183, 194, 196, 208, 216, 229, 245, 260, 266, 283, 285, 290, 291, 414, 424, 428, 444, 448, 470, 472, 487, 492, 501, 557, 558, 572, 572, 587, 594, 635, 636, 902, 910, 965, 975, 1013, 1023, 1130, 1131], "ζ = 1/4*": [25, 41, 64, 68, 81, 93, 105, 125, 138, 138, 158, 164, 183, 193, 200, 204, 212, 225, 241, 247, 265, 280, 289, 294, 304, 414, 425, 430, 444, 448, 461, 470, 492, 494, 502, 555, 557, 572, 573, 586, 595, 632, 638, 902, 908, 962, 976, 1014, 1021, 1130, 1131], "ζ = 1/2": [40, 65, 68, 73, 89, 92, 110, 119, 130, 150, 163, 165, 174, 190, 197, 205, 213, 218, 225, 246, 263, 283, 292, 303, 304, 416, 423, 433, 443, 448, 453, 467, 491, 500, 502, 554, 555, 572, 574, 586, 596, 630, 638, 903, 906, 959, 977, 1016, 1018, 1130, 1130]}}, "density_of_states": {"bin_width_cm-1": 100, "percent_of_modes": [10, 20, 17, 3, 16, 14, 4, 0, 2, 5, 4, 4]}, "mean_frequency_cm-1": 426, "mean_frequency_by_element_cm-1": {"Cu": 195, "P": 625, "O": 502}, "debye_temperature_of_the_mean_frequency_K": 818, "widest_gap_cm-1": 226, "branch_groups": [{"branches": 25, "range_cm-1": [0, 323], "kinetic_energy_percent": {"Cu": 54, "O": 39}}, {"branches": 16, "range_cm-1": [380, 604], "kinetic_energy_percent": {"O": 82}}, {"branches": 2, "range_cm-1": [625, 651], "kinetic_energy_percent": {"O": 79, "P": 17}}, {"branches": 2, "range_cm-1": [877, 915], "kinetic_energy_percent": {"O": 72, "P": 27}}, {"branches": 2, "range_cm-1": [940, 989], "kinetic_energy_percent": {"O": 82, "P": 17}}, {"branches": 2, "range_cm-1": [1004, 1063], "kinetic_energy_percent": {"O": 63, "P": 37}}, {"branches": 2, "range_cm-1": [1124, 1171], "kinetic_energy_percent": {"O": 62, "P": 38}}], "zero_point_energy_meV_per_atom": 79.3, "vibrational_free_energy_meV_per_atom": {"50 K": 79, "100 K": 77, "200 K": 68, "298 K": 51, "600 K": -32, "1000 K": -196}, "vibrational_entropy_J_per_K_mol_atoms": {"50 K": 1.7, "100 K": 5.4, "200 K": 12.8, "298 K": 19.1, "600 K": 33.2, "1000 K": 45.0}, "isochoric_heat_capacity_J_per_K_mol_atoms": {"50 K": 3.2, "100 K": 7.7, "200 K": 13.9, "298 K": 17.5, "600 K": 22.2, "1000 K": 23.8}, "isochoric_specific_heat_at_298_K_J_per_g_K": 0.553, "mean_on_site_force_constant_N_per_m": {"Cu": 203, "P": 949, "O": 314}, "rms_displacement_along_one_axis_at_298_K_Å": null, "rms_displacement_along_one_axis_at_0_K_Å": null, "rms_displacement_by_axis_at_298_K_Å": null}, "structure": {"cell": {"a": 5.244, "b": 5.263, "c": 7.627, "alpha": 82.74, "beta": 89.67, "gamma": 68.25}, "sites": [["Cu", "1a", 0, 0, 0], ["Cu", "2i", 0.1181, 0.7497, 0.638], ["Cu", "2i", 0.2846, 0.3824, 0.0544], ["P", "2i", 0.4505, 0.844, 0.2893], ["O", "2i", 0.0474, 0.6829, 0.8847], ["O", "2i", 0.189, 0.8993, 0.3988], ["O", "2i", 0.3034, 0.3766, 0.6111], ["O", "2i", 0.378, 0.7523, 0.1129], ["O", "2i", 0.4927, 0.8902, 0.7601]], "relaxed_in": "r²SCAN", "starting_structure": "a measured one from the Crystallography Open Database"}, "ground_state": {"method": "r²SCAN", "program": "dft", "energy_above_hull_meV_per_atom": 6, "magnetic_order": "antiferromagnetic"}, "notes_on_the_results": {"notes": ["The mode of 8 cm⁻¹ at q = (0, 1/2, 0) is within the calculation's noise of zero, and so might be imaginary.", "The zone's boundary is listed only where a wave doubles the cell. The softest mode there has 89% of its kinetic energy on Cu. Cu moves furthest.", "A mode at Γ or on the zone's boundary is too soft, beside the calculation's noise, to be sure of its frequency or that it's real, so the displacements are unsettled and may be far off, and the sums at 50 to 200 K are less sure than the rest.", "The forces are those of its calculated antiferromagnetic order at 0 K.", "The remaining notes are on the crystal's structure and ground state.", "Without a U, the gap in r²SCAN of a compound with moments on an open d shell can be several times too narrow."]}, "run_times": {"this_property": ["r²SCAN single point, 244 runs (spin-polarised): from 24 s (34 atoms, 72 k-points) to 4.8 min (68 atoms, 36 k-points) on 16 vCPUs, summing to 5.0 h.", "PBEsol+U single point, 3 runs (34 atoms, spin-polarised): from 9 s (30 k-points) to 28 s (112 k-points) on 16 vCPUs (AMD EPYC), summing to 54 s.", "PBEsol+U search for the lowest filling of the orbitals (34 atoms, 9 k-points, spin-polarised, light settings): 24 s on 4 vCPUs (AMD EPYC).", "PBEsol+U relaxation (34 atoms, 30 k-points, spin-polarised, 7 steps): 26 s on 16 vCPUs (AMD EPYC).", "PBEsol+U single point with band energies, 3 runs (34 atoms, 112 k-points, spin-polarised): from 41 s (bands at 30 k-points) to 2.1 min (bands at 100 k-points) on 16 vCPUs, summing to 4.4 min.", "PBEsol+U DFPT permittivity and Born charges with their ground state (34 atoms, 40 k-points, 96-point k-mesh for the field's response in a reduced basis, spin-polarised): 8.1 min on 32 vCPUs (AMD EPYC).", "phonopy, phonon spectrum and thermal properties from given force constants (17 atoms): 9 s on 4 vCPUs (AMD EPYC).", "phonopy, phonon density of states from given force constants (17 atoms): 4 s on 4 vCPUs (AMD EPYC).", "phonopy, phonon dispersion from given force constants (17 atoms): 2 s on 4 vCPUs (AMD EPYC).", "Together these used 85 vCPU-hours."]}}